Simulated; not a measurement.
{"material": "amorphous SiO₂/largely crystalline HfO₂ with an oxide layer of 50% Ca and 50% La, at 3.6×10¹⁴ cations/cm²", "family": "thinner and thicker dipole layers between amorphous silica and largely crystalline hafnia", "design": {"dopant": "Ca", "codopant": "La", "share": 50, "cations": 4}, "added_cations_1e14_per_cm2": {"Ca": 1.81, "La": 1.81}, "method": "Learned potentials made this structure. NEP89 quenched the two films, and PET-MAD relaxed them, and then, with every mass set to 25 u, melted the middle of the stack at 5000 K, held it at 3200 K for 4.5 ps, cooled it to 1400 K in 9 ps and then to 100 K, and relaxed it. r²SCAN at 500 eV (PAW, Γ point, dipole correction) then relaxed it for up to 12 steps, towards 0.12 eV/Å. Atoms tagged 0 stayed where the potentials put them, and those tagged 2 moved as one body. The undoped stacks' and crystalline oxides' values were calculated beforehand in the DFT code, with the same PAW files. A threshold shift is the vacuum step of a blank, which is the same stack with a layer of HfO₂, less this stack's. The blank's layer has as many cations as this one. What HSE06 adds to the blank is taken from a blank with eight. No cell was tested for whether bonds still join the silica to the hafnia.", "check_against_measurements": "At this dose the method failed its check. With La, Al and Y, mean shifts from the blank were 0.165 V off, where predicting no shift gives 0.166, though the three came out in the measured order. From the stack with no layer, which wasn't the check's zero, they were 0.05 V off. The measured values were interpolated or scaled from other doses, and the other elements and quantities are unchecked at this one. No measured shift was compared for Ca. Measured with La alone, in other stacks: −55 mV for each 10¹⁴/cm² (Suarez-Segovia et al., IEEE Electron Device Letters), and −0.35 V from a cap of unknown dose (Sato et al., VLSI Symposium 2008).", "limits": "There is no silicon channel, gate metal or fixed charge, and the layer was put at the interface by hand. The potentials have no explicit long-range electrostatics. PET-MAD's energies favour large dipoles more than r²SCAN's do, so it probably exaggerates differences between layers. The slab's free faces can set its gap. The melt's height is fixed by an assumed volume for each oxide, which the added thickness mostly repeats.", "note": "This is one small glass. Its step scatters from glass to glass by 0.6 to 1.2 V, depending on the layer, so only the mean of many is a prediction. A state's shares are as the DFT code divides it among the atoms, and another division would give other shares.", "zero_of_the_shifts": "The blank only adds HfO₂ to HfO₂, which should shift nothing, yet its vacuum step lies 0.21 ± 0.05 V from that of the stack with no layer, for an unknown cause. So the zero of these shifts is unsure by about that much, and those from the blank were mostly more negative than the measured ones.", "threshold_shift_of_all_cells_V": {"mean": -0.35, "standard_error": 0.078, "cells": 127, "mean_from_the_stack_with_no_layer": -0.136}, "r2SCAN": {"vacuum_step_hafnia_less_silica_eV": 0.437, "slab_gap_eV": 3.637, "highest_filled_state_shares": {"Si": 0.0, "O": 0.95, "Hf": 0.05, "La": 0.0, "Ca": 0.0}, "lowest_empty_state_shares": {"Si": 0.33, "O": 0.67, "Hf": 0.0, "La": 0.0, "Ca": 0.0}, "threshold_shift_V": -2.093, "largest_force_left_eV_per_angstrom": 0.469, "dopants": {"Ca": {"effective_coordination_number": 3.73, "oxygen_bond_angstrom": 2.243, "share_of_its_oxygens_on_Si": 0.75, "share_of_its_oxygens_on_Hf": 0.25}, "La": {"effective_coordination_number": 4.57, "oxygen_bond_angstrom": 2.365, "share_of_its_oxygens_on_Si": 0.7, "share_of_its_oxygens_on_Hf": 0.4}}, "Si_O_Si_bridges": 42, "oxygens_on_one_Si": 11, "O_O_bonds": 0}, "structure_from_the_learned_potentials": {"cell_angstrom": [10.5, 10.5, 28.0], "elements": "Si O O Si O O Si O O O O O O O O O O O Si Si O Si O O O O Si Si O O Si O O Si Si O Si O Si Si O O O O Si Si O O O O O O O Si Si O O O Si Si Si O O Si O O O Si O O O Si O O O O Hf O O O O Hf O O O O Hf O O O O O O Hf O Hf O O Hf O O O O Hf Hf Hf Hf Hf O Hf Hf Hf Hf O Hf Hf Hf O Hf O O O O Hf O Hf O O O O O O O O O O Hf O O Hf O Hf O O O O O La Ca O La Ca O", "tags": "001001101000110110010000100110111011001001111000011011011100100101110101111211211112112222121222212212221121211121221122111221112212122211222112111111111", "positions_angstrom": [[9.808, 4.388, 6.071], [6.827, 3.411, 7.865], [8.682, 9.116, 12.069], [0.954, 9.727, 6.518], [6.502, 7.398, 5.522], [3.139, 4.788, 10.831], [2.984, 4.494, 9.251], [2.878, 5.903, 8.427], [8.505, 7.595, 9.854], [0.759, 0.532, 5.532], [5.803, 4.938, 6.074], [9.678, 7.114, 7.526], [4.08, 7.029, 12.124], [5.521, 2.259, 18.162], [9.866, 4.404, 7.686], [3.128, 8.425, 9.194], [0.328, 6.231, 14.534], [4.779, 7.23, 7.359], [6.358, 0.833, 6.506], [9.333, 1.704, 10.795], [8.28, 4.0, 5.676], [10.03, 7.358, 5.963], [0.396, 3.266, 5.578], [7.738, 0.859, 7.405], [5.051, 6.738, 9.807], [0.888, 8.255, 5.837], [6.811, 3.658, 6.268], [9.5, 9.251, 13.508], [4.99, 9.182, 10.804], [4.859, 0.7, 7.222], [0.011, 3.434, 8.753], [1.541, 6.332, 12.198], [0.516, 8.523, 13.172], [3.263, 0.778, 7.657], [5.823, 3.298, 9.15], [9.41, 6.61, 12.14], [3.914, 7.117, 8.702], [10.159, 9.804, 7.54], [2.248, 1.71, 15.623], [6.037, 6.415, 6.717], [4.265, 3.652, 8.684], [8.905, 8.073, 14.457], [5.877, 1.835, 9.912], [1.563, 3.663, 9.006], [3.04, 5.732, 12.158], [0.844, 1.93, 6.383], [7.196, 6.24, 7.876], [6.655, 10.052, 5.525], [10.175, 5.834, 5.396], [5.666, 2.654, 12.662], [6.424, 4.054, 10.485], [2.39, 1.992, 6.946], [9.581, 0.152, 14.162], [6.458, 2.55, 11.32], [7.415, 8.677, 5.919], [0.133, 1.544, 11.62], [9.509, 3.112, 9.893], [3.353, 0.567, 9.264], [9.21, 0.554, 8.052], [8.287, 7.394, 8.294], [0.263, 6.879, 13.059], [6.299, 2.237, 5.662], [8.869, 8.301, 5.275], [3.505, 9.7, 10.178], [10.222, 1.77, 7.583], [6.757, 7.294, 11.765], [7.966, 1.985, 11.603], [5.286, 7.607, 11.16], [7.6, 8.695, 7.562], [9.106, 0.564, 9.63], [2.43, 9.941, 7.186], [8.336, 7.654, 11.472], [9.616, 0.12, 19.052], [1.194, 2.986, 15.524], [1.733, 0.57, 16.711], [6.188, 8.994, 22.714], [6.528, 4.735, 16.968], [6.07, 6.192, 15.573], [2.69, 8.997, 22.716], [2.245, 0.934, 14.207], [9.982, 2.244, 17.749], [9.718, 4.219, 17.528], [3.678, 2.38, 15.948], [4.434, 6.592, 20.711], [3.433, 4.954, 13.502], [7.758, 8.426, 16.681], [4.433, 2.594, 22.288], [9.686, 6.555, 22.672], [0.936, 9.316, 20.902], [2.686, 3.742, 22.725], [9.977, 5.189, 19.156], [6.184, 1.301, 22.658], [8.532, 5.54, 16.489], [2.687, 10.431, 21.182], [0.929, 1.346, 20.702], [6.188, 10.432, 21.185], [4.432, 1.341, 20.702], [3.867, 7.534, 16.647], [9.688, 10.436, 21.188], [9.688, 8.999, 22.72], [5.784, 5.046, 19.03], [4.437, 9.314, 20.896], [7.937, 1.345, 20.706], [4.438, 7.848, 22.292], [2.747, 9.236, 17.356], [9.592, 7.307, 16.142], [0.934, 2.594, 22.292], [5.524, 1.456, 16.389], [6.181, 3.742, 22.715], [0.856, 6.846, 18.638], [5.743, 8.145, 15.921], [1.004, 1.201, 18.589], [7.939, 7.848, 22.293], [5.975, 7.662, 18.342], [6.185, 5.182, 21.191], [2.685, 5.183, 21.198], [4.293, 6.574, 18.522], [0.683, 5.648, 17.011], [0.937, 7.85, 22.297], [9.684, 1.303, 22.663], [2.771, 5.244, 19.14], [2.493, 10.363, 19.035], [6.205, 3.334, 15.64], [9.686, 5.185, 21.199], [7.94, 6.594, 20.71], [7.697, 8.554, 18.68], [4.525, 10.113, 16.566], [6.782, 10.317, 18.996], [7.937, 4.068, 20.905], [7.94, 9.317, 20.9], [7.87, 3.521, 18.007], [2.687, 6.555, 22.668], [5.129, 8.78, 14.214], [2.682, 1.3, 22.653], [0.936, 4.069, 20.91], [6.19, 6.552, 22.663], [4.067, 3.482, 18.773], [2.662, 7.812, 18.852], [4.432, 4.065, 20.9], [7.935, 2.596, 22.292], [9.684, 3.745, 22.724], [8.045, 1.442, 18.412], [1.022, 8.243, 16.781], [0.932, 6.596, 20.714], [2.31, 2.688, 18.541], [2.586, 9.856, 11.445], [7.413, 0.95, 16.639], [2.458, 4.977, 15.632], [5.705, 4.514, 13.786], [4.301, 4.822, 17.174], [3.032, 9.38, 13.52], [0.145, 1.883, 13.703], [9.57, 7.702, 18.356]]}, "structure_after_r2SCAN": {"cell_angstrom": [10.5, 10.5, 28.0], "elements": "Si O O Si O O Si O O O O O O O O O O O Si Si O Si O O O O Si Si O O Si O O Si Si O Si O Si Si O O O O Si Si O O O O O O O Si Si O O O Si Si Si O O Si O O O Si O O O Si O O O O Hf O O O O Hf O O O O Hf O O O O O O Hf O Hf O O Hf O O O O Hf Hf Hf Hf Hf O Hf Hf Hf Hf O Hf Hf Hf O Hf O O O O Hf O Hf O O O O O O O O O O Hf O O Hf O Hf O O O O O La Ca O La Ca O", "tags": "001001101000110110010000100110111011001001111000011011011100100101110101111211211112112222121222212212221121211121221122111221112212122211222112111111111", "positions_angstrom": [[9.808, 4.388, 6.071], [6.827, 3.411, 7.865], [8.415, 8.936, 12.216], [0.954, 9.727, 6.518], [6.502, 7.398, 5.522], [2.946, 4.734, 10.839], [2.968, 4.493, 9.247], [2.878, 5.903, 8.427], [8.401, 7.64, 9.852], [0.759, 0.532, 5.532], [5.803, 4.938, 6.074], [9.678, 7.114, 7.526], [4.05, 6.732, 12.243], [4.332, 2.28, 18.515], [9.866, 4.404, 7.686], [3.108, 8.427, 9.126], [0.04, 5.613, 14.141], [4.779, 7.23, 7.359], [6.358, 0.833, 6.506], [9.339, 1.683, 10.853], [8.28, 4.0, 5.676], [10.03, 7.358, 5.963], [0.396, 3.266, 5.578], [7.738, 0.859, 7.405], [4.964, 6.69, 9.84], [0.888, 8.255, 5.837], [6.811, 3.658, 6.268], [9.027, 8.95, 13.747], [4.778, 9.064, 10.94], [4.859, 0.7, 7.222], [0.032, 3.436, 8.747], [1.402, 6.531, 12.047], [0.055, 8.22, 13.463], [3.263, 0.778, 7.657], [5.832, 3.369, 9.17], [9.207, 6.462, 12.006], [3.914, 7.117, 8.702], [10.159, 9.804, 7.54], [1.075, 1.653, 15.941], [6.037, 6.415, 6.717], [4.265, 3.652, 8.684], [8.326, 7.84, 14.689], [5.859, 1.998, 10.078], [1.594, 3.631, 8.88], [2.777, 5.659, 12.197], [0.844, 1.93, 6.383], [7.196, 6.24, 7.876], [6.655, 10.052, 5.525], [10.175, 5.834, 5.396], [5.832, 3.116, 12.75], [6.519, 4.231, 10.384], [2.39, 1.992, 6.946], [9.075, -0.1, 14.306], [6.523, 2.855, 11.38], [7.415, 8.677, 5.919], [-0.057, 1.357, 11.874], [9.664, 3.066, 9.967], [3.363, 0.546, 9.264], [9.21, 0.554, 8.052], [8.287, 7.394, 8.294], [0.031, 6.638, 12.95], [6.299, 2.237, 5.662], [8.869, 8.301, 5.275], [3.39, 9.656, 10.189], [10.222, 1.77, 7.583], [6.593, 7.184, 11.775], [7.989, 2.143, 11.642], [5.105, 7.484, 11.25], [7.6, 8.695, 7.562], [9.095, 0.599, 9.634], [2.43, 9.941, 7.186], [8.141, 7.548, 11.458], [8.323, 0.067, 19.34], [0.002, 2.882, 15.723], [0.509, 0.537, 17.0], [4.919, 8.96, 23.004], [5.317, 4.725, 17.323], [4.905, 6.228, 15.93], [1.421, 8.963, 23.006], [1.329, 0.954, 14.517], [8.749, 2.221, 18.049], [8.553, 4.201, 17.749], [2.433, 2.413, 16.418], [3.165, 6.558, 21.002], [2.84, 4.826, 13.559], [6.59, 8.46, 16.959], [3.164, 2.56, 22.578], [8.417, 6.522, 22.963], [-0.333, 9.282, 21.193], [1.417, 3.708, 23.016], [8.806, 5.121, 19.4], [4.915, 1.267, 22.949], [7.324, 5.546, 16.772], [1.418, 10.397, 21.473], [-0.34, 1.312, 20.993], [4.919, 10.398, 21.476], [3.163, 1.307, 20.992], [2.666, 7.541, 16.964], [8.419, 10.402, 21.479], [8.419, 8.965, 23.011], [4.556, 5.037, 19.353], [3.168, 9.28, 21.187], [6.668, 1.311, 20.997], [3.169, 7.814, 22.583], [1.507, 9.209, 17.652], [8.312, 7.382, 16.611], [-0.335, 2.56, 22.583], [4.308, 1.46, 16.755], [4.912, 3.708, 23.006], [-0.312, 6.76, 18.903], [4.512, 8.172, 16.266], [-0.249, 1.16, 18.887], [6.67, 7.814, 22.584], [4.79, 7.653, 18.639], [4.916, 5.148, 21.482], [1.416, 5.149, 21.488], [3.082, 6.57, 18.825], [-0.531, 5.658, 17.154], [-0.332, 7.816, 22.588], [8.415, 1.269, 22.954], [1.512, 5.228, 19.411], [1.229, 10.322, 19.328], [4.982, 3.338, 15.954], [8.417, 5.152, 21.489], [6.671, 6.56, 21.001], [6.494, 8.574, 19.031], [3.336, 10.108, 16.876], [5.517, 10.31, 19.29], [6.668, 4.034, 21.196], [6.672, 9.283, 21.191], [6.683, 3.53, 18.286], [1.418, 6.521, 22.959], [4.012, 8.765, 14.505], [1.413, 1.266, 22.944], [-0.333, 4.035, 21.201], [4.921, 6.518, 22.954], [2.798, 3.465, 19.055], [1.45, 7.783, 19.156], [3.163, 4.031, 21.191], [6.666, 2.562, 22.583], [8.415, 3.711, 23.015], [6.809, 1.462, 18.735], [-0.247, 8.235, 17.185], [-0.337, 6.563, 21.005], [1.044, 2.647, 18.9], [2.295, 9.796, 11.303], [6.192, 0.947, 16.958], [1.477, 4.81, 15.708], [5.036, 4.636, 14.126], [3.111, 4.831, 17.5], [2.158, 9.598, 13.512], [-0.904, 1.859, 13.81], [8.33, 7.643, 18.748]]}, "run_times": ["melt and quench of 2 cells with the learned potential PET-MAD, 64 runs (153 atoms): 2,078 to 5,791 s each on 4 vCPUs (AMD EPYC, Intel Xeon).", "r²SCAN relaxation, 127 runs (153 atoms): 92 to 796 s each on 16 vCPUs (AMD EPYC, Intel Xeon).", "HSE06 single point, 4 runs (153 atoms): 467 to 1,190 s each on 16 vCPUs (AMD EPYC, Intel Xeon)."]}